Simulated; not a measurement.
{"formula": "KLiBe2As2", "space_group": "P-3m1", "property": "band gap", "method": {"name": "HSE06, without phonons or spin–orbit coupling, but for the values that name the coupling", "program": "dft", "known_error": "In our tests on 150 semiconductors to which it gave 1 to 4 eV, HSE06 missed the measured gap by 0.3 eV on average, and was up to about 1 eV too narrow in ionic ones."}, "notes": ["HSE06's band edges were sought on its k-mesh, at points where the ground state's bands lie at or near their edges, and where its own levels pointed to a narrower gap. So a place that symmetry doesn't fix is usually taken from those bands, and is only rough.", "In our tests on 16 gaps under 4 eV, HSE06 with the coupling was 0.2 eV narrower than measured on average, and it can be 1 eV narrower in an ionic crystal.", "Coordinates of k are in the reciprocal axes of the conventional cell."], "structure": {"cell": {"a": 3.821, "c": 8.947}, "sites": [["K", "1a", 0, 0, 0], ["Li", "1b", 0, 0, 0.5], ["Be", "2d", "1/3", "2/3", 0.3023], ["As", "2d", "1/3", "2/3", 0.7094]], "relaxed_in": "r²SCAN", "starting_structure": "a calculated one from the Alexandria database"}, "values": {"band_gap_eV": 1.95, "gap_type": "indirect", "valence_top_at": "Γ", "conduction_bottom_at": "near k = (0.45, 0, 0.2)", "least_direct_gap_eV": 2.25, "least_direct_gap_at": "Γ", "band_gap_with_spin_orbit_eV": 1.86}, "ground_state": {"method": "r²SCAN", "program": "dft", "energy_above_hull_meV_per_atom": 25, "band_gap_eV": 1.61, "magnetic_order": "none"}, "notes_on_the_results": {"notes": ["The gap with spin–orbit coupling is HSE06's, less the 0.09 eV that the coupling takes from the gap in r²SCAN on this structure."]}, "run_times": {"this_property": ["HSE06 single point with band energies (6 atoms, 72 k-points, bands at 3 k-points): 5 s on 16 vCPUs (AMD EPYC).", "r²SCAN+SOC single point with band energies (6 atoms, 72 k-points, with a search for the band edges over many further k-points): 5 s on 16 vCPUs (Intel Xeon).", "Together these used 2.7 vCPU-minutes.", "Of these, the runs added for a study of the band edges with spin–orbit coupling (methods run: r²SCAN+SOC) used 80 vCPU-seconds.", "A calculation may also rest on runs that weren't added for it."]}}